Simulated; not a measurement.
{"formula": "Y3Fe4Si4", "space_group": "I-43m", "property": "plasma frequency and Fermi velocity", "method": {"name": "r²SCAN", "program": "The DFT code and BoltzTraP2 26.3.1", "known_error": "In our tests on 28 metals, its plasma frequencies missed the measured ones by 13% in the median and were mostly too high, most of all in the magnets Fe and FeSn, at 1.7 and 2.6 times the measured."}, "notes": ["BoltzTraP2 interpolated the bands from 35 irreducible k-points. The sums over the Fermi surface are at 300 K, without spin–orbit coupling. The plasma frequency is Drude's, unscreened. All electrons are taken to have one mean free path λ, which isn't calculated. Correlations that make electrons heavier are left out.", "These are the figures of the magnetic order that is given, and can change much with that order.", "The remaining notes are on the crystal's structure and ground state.", "r²SCAN puts the magnetic metals Cr, Fe and Co too low in energy beside many of their compounds, so one that has been made can seem unstable, most of all where that element is among its competing phases.", "r²SCAN can give a metal moments that are too large, or that the real one lacks, and can choose the wrong order."], "values": {"plasma_frequency_eV": 1.48, "rms_fermi_velocity_1e5_m_per_s": 1.38, "resistivity_times_mean_free_path_1e-16_ohm_m2": 36.0}, "structure": {"cell": {"a": 7.214}, "sites": [["Y", "6b", 0, 0.5, 0.5], ["Fe", "8c", 0.1294, 0.1294, 0.1294], ["Si", "8c", 0.3095, 0.3095, 0.3095]], "relaxed_in": "r²SCAN", "starting_structure": "a calculated one from the Alexandria database"}, "ground_state": {"method": "r²SCAN", "program": "dft", "energy_above_hull_meV_per_atom": 118, "magnetic_order": "antiferromagnetic"}, "notes_on_the_results": {"notes": ["On their own k-mesh, these sums have 0.74 states per eV and atom at the Fermi level."]}, "run_times": {"this_property": ["r²SCAN single point with band energies, 3 runs (22 atoms, 256 k-points, spin-polarised): from 21 s (bands at 19 k-points) to 3.5 min (bands at 320 k-points) on 16 vCPUs (AMD EPYC), summing to 4.4 min.", "BoltzTraP2, band interpolation and Boltzmann transport, 2 runs (22 atoms): 4 s (20 bands, 19 irreducible k-points) and 5 s (18 bands, 35 irreducible k-points) on 4 vCPUs (AMD EPYC).", "Together these used 72 vCPU-minutes."]}}